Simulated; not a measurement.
{"formula": "PrZn3P3", "space_group": "P6_3/mmc", "property": "orbital make-up of the electronic states", "method": {"name": "r²SCAN, with Löwdin's projections of the states", "program": "our DFT code", "known_error": "In our tests on 61 crystals, our DFT code and VASP agreed within 0.05 eV on a centre and 1 point on a share nine times in ten, but another choice of orbitals often changes a share by 10 to 60% of itself, and typically moves a centre by 0.1 eV, or by 0.3 for an early metal's d and 0.7 for a metal's p."}, "notes": ["Our DFT code projects the states on free atoms' orbitals, made orthogonal by Löwdin's method, and our own script averages over energy, so counts and shares are approximate.", "A shell's centre is the mean energy of the middle 80% of its filled states, over all its element's atoms, and its marks are the means around their 10% and 90% points. Its count includes its share of the bonds, so a formally empty shell has one too.", "In our tests against measurement (in arXiv:1505.05245 and arXiv:2007.11150), r²SCAN put the d states of Zn and Cd 1.6 to 3.2 eV too high.", "Energies are from the valence-band top, and states are counted down to −17 eV. A shell may have gaps between its marks, so its centre is a mean and needn't be a level. Weight in a distant band can pull a mark far out, and the centre too.", "The shares of the highest filled and the lowest empty state are means over any states that are degenerate with them. Those within 0.3 eV can differ, since a flatter band nearby can outweigh that state.", "The rest of the states lies in shells that aren't named, such as most elements' outer s, or in no orbital, as between the atoms. Most metals' empty p shells aren't projected on, so their neighbours' counts and shares take in part of that weight.", "The d shell of Pr is wide enough to take in part of the neighbours' states, so its weight in the filled states can be too high.", "The remaining notes are on the crystal's structure and ground state.", "Pr is calculated as trivalent, with its 4f electrons held in the core, so their moment and levels are left out. Its PAW file is pslibrary's, regenerated with an added f projector that was set by agreement with VASP."], "caution": "The crystal's structure or ground state is in some doubt; see the notes after the results.", "structure": {"cell": {"a": 4.032, "c": 20.11}, "sites": [["Pr", "2a", 0, 0, 0], ["Zn", "2c", "1/3", "2/3", 0.25], ["Zn", "4f", "1/3", "2/3", 0.6308], ["P", "2d", "1/3", "2/3", 0.75], ["P", "4f", "1/3", "2/3", 0.0895]], "relaxed_in": "r²SCAN", "starting_structure": "a measured one from the Crystallography Open Database"}, "values": {"filled_shells": {"Pr 5d": {"electrons_per_atom": 2.1, "centre_eV": null, "lower_mark_eV": null, "upper_mark_eV": -1.7}, "Zn 3d": {"electrons_per_atom": 10.0, "centre_eV": -7.42, "lower_mark_eV": -7.8, "upper_mark_eV": -6.8}, "P 3p": {"electrons_per_atom": 4.5, "centre_eV": -3.01, "lower_mark_eV": -6.0, "upper_mark_eV": -1.2}}, "shares_within_0.3_eV_of_the_valence_band_top_percent": {"P 3p": 85, "Zn 3d": 7, "Pr 5d": 2, "the rest": 6}, "shares_within_0.3_eV_of_the_conduction_band_bottom_percent": {"Pr 5d": 64, "P 3p": 21, "Zn 3d": 2, "the rest": 13}, "shares_of_the_highest_filled_state_percent": {"P 3p": 89, "Zn 3d": 7, "the rest": 5}, "shares_of_the_lowest_empty_state_percent": {"Pr 5d": 67, "P 3p": 17, "Zn 3d": 2, "the rest": 13}}, "ground_state": {"method": "r²SCAN", "program": "our DFT code", "energy_above_hull_meV_per_atom": 0, "magnetic_order_without_4f_moments": "none"}, "notes_on_the_results": {"notes": ["Part of Pr 5d lies far down, among the s bands, which pull its lower mark down to −9.9 eV, and can pull its centre too, which comes out at −3.80 eV, so neither is given as a value.", "The remaining notes are on the crystal's structure and ground state.", "In r²SCAN, a gap as narrow as this crystal's is often half the real one, or less."]}, "run_times": {"this_property": ["Our DFT code, r²SCAN single point with density of states (14 atoms, 243 k-points, 768-point k-mesh for the density of states): 18 s on 16 vCPUs (AMD EPYC)."]}}